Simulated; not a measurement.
{"formula": "C12H8CdN2O4S", "space_group": "P-42_1m", "property": "band gap", "method": {"name": "HSE06, without phonons or spin–orbit coupling, but for the values that name the coupling", "program": "dft", "known_error": "In our tests on 150 semiconductors to which it gave 1 to 4 eV, HSE06 missed the measured gap by 0.3 eV on average, and was up to about 1 eV too narrow in ionic ones."}, "structure": {"cell": {"a": 6.857, "c": 14.312}, "sites": [["N", "2c", 0, 0.5, 0.1275], ["N", "2c", 0, 0.5, 0.7987], ["H", "4e", 0.2128, 0.7128, 0.1341], ["H", "4e", 0.2116, 0.7116, 0.7937], ["H", "4e", 0.2222, 0.7222, 0.3075], ["H", "4e", 0.222, 0.722, 0.6183], ["Cd", "2c", 0, 0.5, 0.966], ["C", "2c", 0, 0.5, 0.322], ["C", "2c", 0, 0.5, 0.4208], ["C", "2c", 0, 0.5, 0.5055], ["C", "2c", 0, 0.5, 0.6042], ["C", "4e", 0.1191, 0.6191, 0.175], ["C", "4e", 0.1189, 0.6189, 0.7514], ["C", "4e", 0.124, 0.624, 0.2716], ["C", "4e", 0.1241, 0.6241, 0.6546], ["O", "8f", 0.0168, 0.8268, 0.9387], ["S", "2a", 0, 0, 0]], "relaxed_in": "r²SCAN+rVV10", "starting_structure": "a measured one from the Crystallography Open Database"}, "values": {"band_gap_eV": 3.28, "gap_type": "direct", "valence_top_at": "A", "conduction_bottom_at": "A", "least_direct_gap_eV": 3.28, "band_gap_with_spin_orbit_eV": 3.28}, "ground_state": {"method": "r²SCAN+rVV10", "program": "dft", "energy_above_hull_meV_per_atom": 310, "band_gap_eV": 2.13, "magnetic_order": "none"}, "notes_on_the_results": {"notes": ["Spin–orbit coupling doesn't change the gap in r²SCAN on this structure, and so is taken not to change HSE06's."]}, "run_times": {"this_property": ["HSE06 single point with band energies (56 atoms, 16 k-points, bands at 3 k-points): 43 s on 32 vCPUs (AMD EPYC).", "r²SCAN single point (56 atoms, 16 k-points): 28 s on 4 vCPUs (AMD EPYC).", "r²SCAN single point (56 atoms, 64 k-points): 19 s on 16 vCPUs (AMD EPYC).", "r²SCAN single point with band energies, 2 runs (56 atoms, 16 k-points): 12 s (bands at 3 k-points) and 19 s (bands at 22 k-points) on 16 vCPUs (AMD EPYC).", "r²SCAN+SOC single point with band energies (56 atoms, 16 k-points, with a search for the band edges over many further k-points): 2.9 min on 16 vCPUs (AMD EPYC).", "Together these used 85 vCPU-minutes.", "Of these, the runs added for a study of the band edges with spin–orbit coupling (methods run: r²SCAN, r²SCAN+SOC) used 62 vCPU-minutes.", "A calculation may also rest on runs that weren't added for it."]}}